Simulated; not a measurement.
{"formula": "Sr2LuSbO6", "space_group": "R-3", "property": "Mössbauer parameters", "of": {"nucleus": "121Sb"}, "method": {"name": "r²SCAN", "program": "dft", "known_error": "In our tests its isomer shifts missed 16 measured ones by 0.5 mm/s on average, and its quadrupole couplings missed 83 measured ones of various elements, three of them Sb's, by 10% in the median."}, "notes": ["The parameters are for atoms at rest. Velocities are for the γ ray of 37.13 keV. The coupling is eQVzz, for the ground level's tabulated quadrupole moment Q of −543 mb (Stone, IAEA, INDC(NDS)-0833, 2021).", "The isomer shift is against InSb, from the density at the nucleus by a straight line that is fitted to the measured shifts of 16 sites. In our tests that line put InSb itself at +0.47 mm/s, and not at zero. How well it ranks similar crystals hasn't been tested.", "Spin–orbit coupling is left out, which can move the gradients at and beside Lu and Sb. In our tests it moved some heavy elements' by next to nothing, and Bi's in Bi₂Se₃ by over half.", "The remaining notes are on the crystal's structure and ground state.", "The gap in r²SCAN is typically 20 to 30% too narrow, by our tests.", "With spin–orbit coupling a gap in r²SCAN is usually too narrow, so it needn't be nearer the real one than the gap without."], "structure": {"cell": {"a": 5.82, "c": 14.072}, "sites": [["Sr", "6c", 0, 0, 0.2524], ["Lu", "3a", 0, 0, 0], ["Sb", "3b", 0, 0, 0.5], ["O", "18f", 0.0187, 0.4458, 0.2473]], "relaxed_in": "r²SCAN", "starting_structure": "a calculated one, made by putting other elements into a structure from the Materials Project or the Crystallography Open Database and relaxing it with the learned potential PET-OMat"}, "values": {"sites": {"Sb": {"isomer_shift_mm_per_s": 8.52, "quadrupole_coupling_mm_per_s": -0.22, "Vzz_1e21_V_per_m2": 0.51, "asymmetry": 0, "Vzz_axis": "along c"}}}, "ground_state": {"method": "r²SCAN", "program": "dft", "energy_above_hull_meV_per_atom": 0, "magnetic_order": "none"}, "notes_on_the_results": {"notes": ["By Löwdin's projections, Sb's valence shell holds 0.93 s and 1.79 p electrons, of which the p orbital along the axis of Vzz holds 0.60 electrons, and the two across it 0.59 each on average. These counts move charge from anions to cations, so they compare only between sites with like neighbours, and to about 0.03 electron. In our tests an imbalance of under 0.2 electron followed the gradient poorly. In a few test crystals an s electron was worth about −19 mm/s of shift, and a p electron +1."]}, "run_times": {"this_property": ["r²SCAN single point with electric field gradients (10 atoms, 7×7×7 k-mesh): 9 s on 4 vCPUs (AMD EPYC).", "r²SCAN single point (10 atoms, 7×7×7 k-mesh): 26 s on 4 vCPUs (Intel Xeon).", "Together these used 2.3 vCPU-minutes."]}}